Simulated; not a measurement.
{"title": "Bi dissolved in Ni₂Al₃", "series": ["Bi in intermetallic compounds, on a host atom's site", "Guests in Ni₂Al₃, on the Al site", "Guests in Ni₂Al₃, on the Ni site"], "method": "Plane-wave PAW DFT in our DFT code, in a neutral periodic cell of the ideal crystal, of fixed size, at 0 K, with no zero-point energy or spin–orbit coupling. The learned potential PET-MAD-S 1.6 proposed starting structures, and gives none of the values. r²SCAN relaxed them with quicker settings: a 2×2×2 k-mesh, a smearing of 0.2 eV, coarser grids, larger cores for a host's late metals, and plane waves that fade out around 390 eV. r²SCAN's energies are single points at those structures, on a 6×6×6 mesh (interpolated from a coarser one) with that cutoff at 510 eV and a search for lower electronic and magnetic states, and are extrapolated from a smearing of 0.1 eV to none. PBEsol, RPBE and optB86b-vdW gave single points on the coarse mesh, with spin only where r²SCAN has moments and with those structures stretched to each one's own lattice, and take r²SCAN's correction for the mesh.", "definitions": "A solution energy is that of putting one guest atom in the crystal, and is positive where that costs energy. The guest comes from rhombohedral Bi. A removed host atom goes to a reservoir at either of two limits. Each is where the host meets that pure element (face-centred cubic Ni; face-centred cubic Al) or, if that comes first, where the other element's vacancies cost nothing. Each method has its own limits, which are named as in r²SCAN. These are outer bounds, which ignore antisites, the host's other compounds and any that the guest would form. A relaxation volume is by how much the defect would swell the crystal at a fixed shape (which the bulk modulus also assumes), from the cell's pressure. The strain energy is roughly what that swelling would take off the solution energy, and hasn't been taken off. A route's highest saddle includes the making of any vacancy, and so is its activation energy in equilibrium, along its easiest direction. Routes and sites that aren't listed aren't compared, and may be lower.", "known_errors": "These solution energies haven't been checked against measurements. In compounds, activation energies were on average 51% off the measured ones, and 9 of 10 were too high. That misses our mark for the values. In tests, a final mesh 1.6 times as dense moved 9 solution energies by 0.03 eV on average (0.9% of their size, and 0.06 eV at most). Cells of twice the size moved 15 solution energies by 0.05 eV on average (1.4% of their size, and 0.19 eV at most). VASP in our DFT code's place moved 9 solution energies by 0.01 eV on average (0.3% of their size, and 0.03 eV at most).", "doubts": ["Some of these results are doubtful; see the notes after them."], "host": {"name": "Ni₂Al₃", "structure": "Ni₂Al₃ type", "space_group": "P-3m1 (164)", "r²SCAN lattice constants, Å": [4.005, 4.005, 4.869], "r²SCAN bulk modulus, GPa": 145, "supercell": "90 sites, at least 11.96 Å from their images", "formation energy, eV per atom": {"r²SCAN": -0.64, "PBEsol": -0.62, "RPBE": -0.6, "optB86b-vdW": -0.62}, "r²SCAN mean Bader charges, e": {"Ni": -2.75, "Al": 1.83}, "r²SCAN chemical potentials, in eV from the pure elements'": {"Ni-rich": {"Ni": 0.0, "Al": -1.06}, "Al-rich": {"Ni": -1.6, "Al": 0.0}}}, "sites": {"on the Ni site": {"solution energy, eV": {"against pure Ni": {"r²SCAN": 4.76, "PBEsol": 4.51, "RPBE": 4.46, "optB86b-vdW": 4.58}, "Ni-rich": {"r²SCAN": 4.76, "PBEsol": 4.51, "RPBE": 4.46, "optB86b-vdW": 4.58}, "Al-rich": {"r²SCAN": 3.16, "PBEsol": 2.95, "RPBE": 2.97, "optB86b-vdW": 3.04}}, "agreement": "r²SCAN, PBEsol, RPBE and optB86b-vdW put its value against pure Ni from 4.46 to 4.76 eV, a spread of 6% of r²SCAN's value.", "in r²SCAN": {"guest's nearest atoms' distances, Å": {"Al": [2.59, 2.75, 2.75, 2.75, 2.76, 2.85, 2.85, 2.85], "Ni": [2.76, 2.76, 2.76]}, "guest's Bader charge, e": -1.3, "guest's Bader volume, Å³": 28.6, "guest's moment, μB": 0.0, "relaxation volume, Å³": 22.0, "those distances in the perfect crystal, Å": {"Al": [2.42, 2.42, 2.42, 2.42, 2.44, 2.52, 2.52, 2.52], "Ni": [2.72, 2.72, 2.72]}, "guest's distance from the site, Å": 0.16, "largest move of a host atom, Å": 0.39, "strain energy of the fixed cell, eV": 0.18, "atoms around the guest (x y z from it, Å)": "Al 0.00 0.00 2.58; Al 0.00 -2.50 -1.14; Al 2.16 1.25 -1.15; Al -2.16 1.25 -1.15; Ni 1.97 -1.14 -1.55; Ni 0.00 2.28 -1.55; Ni -1.98 -1.14 -1.55; Al 0.00 0.00 -2.76; Al 2.33 -1.35 0.94; Al 0.00 2.69 0.94; Al -2.33 -1.35 0.94"}}, "on the Al site": {"solution energy, eV": {"against pure Al": {"r²SCAN": 2.07, "PBEsol": 1.8, "RPBE": 1.96, "optB86b-vdW": 1.95}, "Ni-rich": {"r²SCAN": 1.0, "PBEsol": 0.76, "RPBE": 0.96, "optB86b-vdW": 0.92}, "Al-rich": {"r²SCAN": 2.07, "PBEsol": 1.8, "RPBE": 1.96, "optB86b-vdW": 1.95}}, "agreement": "r²SCAN, PBEsol, RPBE and optB86b-vdW put its value against pure Al from 1.80 to 2.07 eV, a spread of 13% of r²SCAN's value.", "in r²SCAN": {"guest's nearest atoms' distances, Å": {"Ni": [2.49, 2.58, 2.6, 2.6, 2.6], "Al": [2.85, 2.85, 2.85, 3.04, 3.04, 3.04]}, "guest's Bader charge, e": -0.29, "guest's Bader volume, Å³": 24.1, "guest's moment, μB": 0.0, "relaxation volume, Å³": 10.9, "those distances in the perfect crystal, Å": {"Ni": [2.42, 2.44, 2.52, 2.52, 2.52], "Al": [2.73, 2.73, 2.73, 2.88, 2.88, 2.88]}, "guest's distance from the site, Å": 0.09, "largest move of a host atom, Å": 0.19, "strain energy of the fixed cell, eV": 0.04, "atoms around the guest (x y z from it, Å)": "Ni 0.00 0.00 2.49; Ni 0.00 0.00 -2.58; Ni 0.00 -2.35 -1.11; Ni 2.04 1.18 -1.11; Ni -2.04 1.18 -1.11; Al 0.00 -2.49 1.39; Al -2.16 1.25 1.39; Al 2.16 1.25 1.39; Al -2.04 -1.18 -1.93; Al 0.00 2.35 -1.93; Al 2.04 -1.18 -1.93", "each Wyckoff site's energy over the lowest, with the quicker settings, eV": [["1a", 0.84], ["2d", 0.0]]}}}, "compared": {"Ni-rich": {"lowest of these sites": {"r²SCAN": "Al site", "PBEsol": "Al site", "RPBE": "Al site", "optB86b-vdW": "Al site"}, "each route's highest saddle over the guest on its lowest site, eV": {"by Ni vacancies": {"r²SCAN": 7.07, "PBEsol": 6.87, "RPBE": 6.38, "optB86b-vdW": 6.64}, "by Al vacancies": {"r²SCAN": 2.79, "PBEsol": 2.57, "RPBE": 2.33, "optB86b-vdW": 2.4}}, "lowest of these routes": {"r²SCAN": "by Al vacancies", "PBEsol": "by Al vacancies", "RPBE": "by Al vacancies", "optB86b-vdW": "by Al vacancies"}}, "Al-rich": {"lowest of these sites": {"r²SCAN": "Al site", "PBEsol": "Al site", "RPBE": "Al site", "optB86b-vdW": "Al site"}, "each route's highest saddle over the guest on its lowest site, or in a pair with a vacancy where that lies lower, eV": {"by Ni vacancies": {"r²SCAN": 3.29, "PBEsol": 3.08, "RPBE": 2.92, "optB86b-vdW": 3.01}, "by Al vacancies": {"r²SCAN": 4.34, "PBEsol": 3.95, "RPBE": 3.84, "optB86b-vdW": 3.92}}, "such a pair's depth under the lowest site, with its vacancy paid for and with no clusters, eV": {"on Ni sites": {"r²SCAN": 0.49, "PBEsol": 0.35, "RPBE": 0.51, "optB86b-vdW": 0.49}}, "lowest of these routes": {"r²SCAN": "by Ni vacancies", "PBEsol": "by Ni vacancies", "RPBE": "by Ni vacancies", "optB86b-vdW": "by Ni vacancies"}}}, "notes_on_the_results": {"doubts": ["The route by Ni vacancies has doubts, which its own record lists.", "The route by Al vacancies has doubts, which its own record lists."]}, "run_times": ["r²SCAN relaxation of the perfect supercell, in our DFT code (90 atoms): 26 s on 16 vCPUs (AMD EPYC).", "r²SCAN single points at the full cutoff, on the fine mesh with a search for lower electronic states, and on the coarse mesh, in our DFT code, 3 runs (90 atoms): 25 to 30 s each on one H100.", "single points in PBEsol, RPBE, optB86b-vdW, in our DFT code, 3 runs (90 atoms): 9 to 11 s each on one H100.", "relaxations of a reference crystal or molecule in each functional, in our DFT code, 8 runs (1 to 6 atoms): 6 to 62 s each on 8 vCPUs (AMD EPYC, Intel Xeon).", "a search for single sites' forms with the learned potential PET-MAD-S 1.6, which only proposes structures, 2 runs (90 atoms): 69 to 120 s each on 4 vCPUs (AMD EPYC).", "r²SCAN relaxations of one site, in our DFT code, 2 runs (90 atoms): 28 to 58 s each on 8 vCPUs (AMD EPYC 9755)."]}